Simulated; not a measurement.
{"material": "amorphous SiO₂/largely crystalline HfO₂ with an oxide layer of 75% P and 25% Nb", "family": "dipole layers between amorphous silica and largely crystalline hafnia", "design": {"dopant": "Nb", "codopant": "P", "share": 75}, "added_cations_1e14_per_cm2": {"Nb": 1.81, "P": 5.44}, "method": "Learned potentials made this structure. NEP89 quenched the two films, and PET-MAD relaxed them, and then, with every mass set to 25 u, melted the middle of the stack at 5000 K, held it at 3200 K for 4.5 ps, cooled it to 1400 K in 9 ps and then to 100 K, and relaxed it. r²SCAN at 500 eV (PAW, Γ point, dipole correction) then relaxed it for up to 12 steps, towards 0.12 eV/Å. Atoms tagged 0 stayed where the potentials put them, and those tagged 2 moved as one body. The undoped stacks' and crystalline oxides' values were calculated beforehand in the DFT code, with the same PAW files. A threshold shift is the vacuum step of a blank, which is the same stack with a layer of HfO₂, less this stack's. Each film's order is measured by the strongest Bragg peak of its outermost 12 cations, which is 1 in a perfect crystal. With only that many atoms, even a glass has a sizeable peak by chance. They are mostly atoms that are held during the melt, so either film can be less ordered nearer the layer. A cell counts only if a chain of bonds to oxygen joins the silica to the hafnia. By our own rule, a bond is within 1.25 times the sum of two covalent radii, or 3.1 Å for Ag, Cd, Hg, Tl, Pb, Bi and Po. This test wasn't applied to the blank's cells, or to those of the check against measurements. In trials with P alone, no chain of bonds joined the silica to the hafnia in 3 of 16 cells. The shift of such a cell is that of two separate faces with the oxide between them, and not of a bonded gate stack.", "check_against_measurements": "This method missed its check: for six elements, differences between mean shifts were 0.32 V off, where 0.25 was allowed and predicting no change gives 0.44. That supports a large change's direction, and not its size. The other quantities are unchecked. No measured shift was compared for Nb. No measured shift was compared for P.", "limits": "There is no silicon channel, gate metal or fixed charge, and the layer was put at the interface by hand. The potentials have no explicit long-range electrostatics. PET-MAD's energies favour large dipoles more than r²SCAN's do, so it probably exaggerates differences between layers. The slab's free faces can set its gap. The melt's height is fixed by an assumed volume for each oxide, which the added thickness mostly repeats.", "zero_of_the_shifts": "The blank only adds HfO₂ to HfO₂, which should shift nothing, yet its vacuum step lies 0.26 ± 0.05 V from that of the stack with no layer, for an unknown cause. So the zero of these shifts is unsure by about that much, and those from the blank were mostly more negative than the measured ones.", "threshold_shift_of_all_cells_V": {"mean": -0.595, "standard_error": 0.086, "cells": 114, "mean_from_the_stack_with_no_layer": -0.318}, "r2SCAN": {"vacuum_step_hafnia_less_silica_eV": -0.467, "slab_gap_eV": 3.19, "highest_filled_state_shares": {"Si": 0.0, "O": 0.95, "Hf": 0.05, "P": 0.0, "Nb": 0.0}, "lowest_empty_state_shares": {"Si": 0.01, "O": 0.34, "Hf": 0.05, "P": 0.01, "Nb": 0.58}, "threshold_shift_V": -1.554, "largest_force_left_eV_per_angstrom": 0.094, "dopants": {"Nb": {"effective_coordination_number": 4.8, "oxygen_bond_angstrom": 1.931, "share_of_its_oxygens_on_Si": 0.18, "share_of_its_oxygens_on_Hf": 0.55}, "P": {"effective_coordination_number": 3.88, "oxygen_bond_angstrom": 1.534, "share_of_its_oxygens_on_Si": 0.18, "share_of_its_oxygens_on_Hf": 0.55}}, "strongest_Bragg_peak_of_the_outermost": {"Hf": 1.0, "Si": 0.55}, "fewest_bonds_to_cut_to_part_the_films": 6, "Si_O_Si_bridges": 45, "oxygens_on_one_Si": 6, "O_O_bonds": 0}, "structure_from_the_learned_potentials": {"cell_angstrom": [10.5, 10.5, 30.0], "elements": "Si O O Si O O Si O O O O O O O O O O O Si Si O Si O O O O Si Si O O Si O O Si Si O Si O Si Si O O O O Si Si O O O O O O O Si Si O O O Si Si Si O O Si O O O Si O O O Si O Hf Hf O Hf O O O Hf O O Hf O O O O O O Hf Hf Hf O O O O Hf O Hf Hf O O Hf Hf O O Hf O Hf Hf O Hf O Hf O Hf O O O O O Hf O O Hf O O O Hf O O O O O O O O O O O Hf O Hf O P O O O P O O O P P P O O O O O Nb O Nb O O O O P O O O", "tags": "1101100101110010011011110110010001000101000001111001001000110110100010101112221221122122211212112222111212211222211211112211221211212112212211121111111111111111111111111111", "positions_angstrom": [[5.138, 9.782, 10.776], [3.664, 6.612, 9.863], [6.627, 9.704, 5.347], [10.033, 2.312, 12.218], [1.122, 7.224, 14.665], [6.718, 4.893, 7.541], [4.509, 2.993, 8.254], [5.904, 2.869, 9.04], [7.6, 8.615, 7.639], [2.388, 0.412, 12.227], [7.509, 6.054, 12.237], [10.397, 2.796, 10.729], [5.556, 5.339, 5.204], [1.045, 4.351, 5.865], [3.939, 9.61, 9.696], [8.348, 3.036, 8.204], [1.243, 9.675, 5.478], [7.236, 4.608, 10.194], [0.416, 6.082, 10.691], [0.204, 8.68, 6.254], [4.924, 8.424, 11.621], [0.969, 10.238, 11.875], [4.789, 0.772, 11.329], [0.852, 7.45, 9.952], [4.457, 6.346, 7.323], [10.29, 0.743, 12.347], [4.048, 7.059, 11.404], [7.862, 9.688, 6.424], [9.864, 2.401, 6.167], [2.475, 2.404, 10.54], [4.021, 10.445, 8.364], [7.293, 3.114, 5.756], [2.915, 6.08, 5.231], [1.228, 3.246, 9.852], [3.371, 5.82, 8.386], [4.822, 3.277, 6.675], [7.117, 3.914, 8.785], [1.329, 4.838, 10.206], [1.555, 5.878, 6.12], [7.837, 6.012, 10.64], [3.652, 4.265, 8.804], [3.831, 10.454, 5.243], [1.917, 5.953, 7.701], [3.85, 1.557, 8.453], [6.113, 4.17, 6.202], [3.377, 1.576, 11.68], [7.118, 7.205, 9.843], [9.379, 5.879, 10.282], [6.568, 9.747, 9.989], [1.891, 1.73, 6.096], [5.171, 9.845, 7.382], [3.851, 2.581, 12.829], [8.015, 0.734, 6.912], [0.844, 2.901, 6.601], [1.314, 7.386, 13.074], [9.223, 9.119, 5.746], [2.683, 10.059, 7.528], [0.941, 3.118, 8.214], [0.149, 8.822, 9.448], [7.566, 8.665, 9.277], [2.395, 0.167, 6.041], [0.426, 6.266, 12.297], [0.787, 8.865, 12.677], [8.362, 2.306, 6.733], [0.866, 10.021, 10.265], [4.749, 7.971, 5.324], [0.517, 7.113, 5.863], [4.431, 6.442, 5.709], [9.07, 8.908, 9.822], [0.293, 8.938, 7.862], [8.553, 2.72, 12.879], [5.069, 9.499, 5.783], [9.256, 0.413, 17.185], [8.824, 3.571, 19.468], [7.374, 5.242, 16.152], [3.711, 9.148, 22.977], [4.828, 7.399, 23.266], [6.193, 0.396, 24.738], [5.558, 5.8, 16.853], [3.709, 5.653, 22.977], [4.826, 0.398, 23.263], [10.112, 9.342, 18.976], [6.514, 3.121, 15.656], [7.492, 9.142, 24.366], [3.711, 2.15, 22.975], [10.135, 7.537, 21.072], [8.961, 5.645, 22.977], [6.237, 2.142, 22.779], [8.636, 0.392, 24.788], [3.297, 6.784, 16.151], [3.763, 5.673, 20.594], [2.243, 9.146, 24.37], [0.641, 5.731, 20.588], [3.387, 3.9, 24.789], [8.163, 6.806, 17.103], [3.829, 5.857, 18.664], [8.636, 3.89, 24.787], [4.826, 3.901, 23.263], [8.641, 7.394, 24.794], [7.488, 2.141, 24.364], [6.098, 2.36, 20.581], [9.152, 2.284, 15.364], [2.129, 4.39, 20.41], [2.24, 2.148, 24.365], [5.944, 8.929, 20.481], [0.944, 3.899, 24.739], [8.963, 9.142, 22.977], [0.996, 8.974, 20.718], [4.802, 3.925, 21.113], [10.08, 7.394, 23.269], [10.076, 3.893, 23.264], [0.992, 9.137, 22.786], [7.491, 5.643, 24.366], [10.407, 2.412, 19.119], [7.793, 1.928, 16.956], [3.392, 7.401, 24.796], [1.072, 2.325, 20.646], [5.172, 8.693, 18.667], [0.385, 0.39, 21.113], [5.469, 0.384, 20.989], [6.239, 9.14, 22.782], [6.199, 7.394, 24.74], [3.527, 4.885, 16.942], [10.258, 3.882, 21.182], [6.194, 3.897, 24.738], [2.24, 5.649, 24.369], [2.177, 7.106, 20.796], [0.987, 2.142, 22.781], [7.653, 8.25, 19.85], [4.873, 7.752, 17.024], [6.238, 5.644, 22.781], [6.516, 0.448, 16.582], [0.989, 5.642, 22.784], [2.902, 3.022, 17.615], [9.365, 5.562, 19.467], [3.387, 0.4, 24.788], [8.96, 2.141, 22.974], [4.748, 1.026, 14.976], [0.949, 7.393, 24.744], [0.945, 0.398, 24.739], [7.548, 3.598, 20.919], [9.041, 7.386, 18.766], [7.543, 1.931, 18.981], [10.077, 0.393, 23.264], [3.963, 3.965, 15.168], [3.606, 2.065, 18.542], [10.479, 8.762, 16.592], [4.903, 7.347, 21.147], [5.022, 5.928, 12.116], [9.255, 3.271, 14.229], [6.819, 10.442, 14.072], [8.161, 3.957, 17.504], [5.282, 9.07, 15.603], [6.242, 5.532, 13.005], [10.304, 9.932, 17.549], [5.918, 10.452, 15.234], [2.816, 8.832, 17.139], [3.631, 0.62, 17.786], [2.864, 1.781, 19.83], [1.221, 0.208, 17.611], [2.796, 7.177, 12.42], [1.41, 7.083, 16.586], [2.513, 9.622, 19.496], [5.07, 2.84, 14.334], [6.157, 4.006, 13.075], [6.342, 6.111, 14.387], [8.795, 4.656, 14.628], [5.034, 2.466, 18.744], [2.572, 10.015, 18.052], [1.499, 5.258, 16.692], [0.703, 7.042, 18.409], [0.195, 3.184, 13.523]]}, "structure_after_r2SCAN": {"cell_angstrom": [10.5, 10.5, 30.0], "elements": "Si O O Si O O Si O O O O O O O O O O O Si Si O Si O O O O Si Si O O Si O O Si Si O Si O Si Si O O O O Si Si O O O O O O O Si Si O O O Si Si Si O O Si O O O Si O O O Si O Hf Hf O Hf O O O Hf O O Hf O O O O O O Hf Hf Hf O O O O Hf O Hf Hf O O Hf Hf O O Hf O Hf Hf O Hf O Hf O Hf O O O O O Hf O O Hf O O O Hf O O O O O O O O O O O Hf O Hf O P O O O P O O O P P P O O O O O Nb O Nb O O O O P O O O", "tags": "1101100101110010011011110110010001000101000001111001001000110110100010101112221221122122211212112222111212211222211211112211221211212112212211121111111111111111111111111111", "positions_angstrom": [[5.156, 9.809, 10.789], [3.654, 6.64, 9.827], [6.627, 9.704, 5.347], [10.041, 2.354, 12.149], [1.065, 7.209, 14.559], [6.718, 4.893, 7.541], [4.509, 2.993, 8.254], [5.903, 2.876, 9.039], [7.6, 8.615, 7.639], [2.414, 0.444, 12.199], [7.542, 6.124, 12.16], [10.364, 2.807, 10.647], [5.556, 5.339, 5.204], [1.045, 4.351, 5.865], [3.962, 9.616, 9.694], [8.348, 3.036, 8.204], [1.243, 9.675, 5.478], [7.255, 4.616, 10.181], [0.409, 6.101, 10.623], [0.204, 8.68, 6.254], [4.904, 8.45, 11.619], [0.992, 10.281, 11.845], [4.792, 0.816, 11.279], [0.877, 7.48, 9.928], [4.457, 6.346, 7.323], [10.324, 0.795, 12.327], [4.037, 7.087, 11.365], [7.862, 9.688, 6.424], [9.864, 2.401, 6.167], [2.448, 2.405, 10.493], [4.021, 10.445, 8.364], [7.293, 3.114, 5.756], [2.915, 6.08, 5.231], [1.219, 3.259, 9.829], [3.371, 5.82, 8.386], [4.822, 3.277, 6.675], [7.117, 3.914, 8.785], [1.328, 4.851, 10.178], [1.555, 5.878, 6.12], [7.856, 6.036, 10.57], [3.652, 4.265, 8.804], [3.831, 10.454, 5.243], [1.917, 5.953, 7.701], [3.85, 1.557, 8.453], [6.113, 4.17, 6.202], [3.383, 1.615, 11.628], [7.107, 7.213, 9.783], [9.386, 5.906, 10.156], [6.582, 9.764, 9.991], [1.891, 1.73, 6.096], [5.171, 9.845, 7.382], [3.854, 2.686, 12.705], [8.015, 0.734, 6.912], [0.844, 2.901, 6.601], [1.286, 7.396, 12.986], [9.223, 9.119, 5.746], [2.683, 10.059, 7.528], [0.941, 3.118, 8.214], [0.155, 8.847, 9.447], [7.57, 8.683, 9.275], [2.395, 0.167, 6.041], [0.376, 6.293, 12.221], [0.805, 8.894, 12.614], [8.362, 2.306, 6.733], [0.868, 10.066, 10.233], [4.749, 7.971, 5.324], [0.517, 7.113, 5.863], [4.431, 6.442, 5.709], [9.076, 8.918, 9.82], [0.293, 8.938, 7.862], [8.575, 2.775, 12.81], [5.069, 9.499, 5.783], [9.322, 0.508, 16.935], [8.825, 3.718, 19.231], [7.421, 5.392, 16.01], [3.712, 9.313, 22.686], [4.829, 7.565, 22.975], [6.194, 0.562, 24.447], [5.594, 5.816, 16.708], [3.71, 5.818, 22.686], [4.827, 0.564, 22.972], [10.163, 9.487, 18.736], [6.561, 3.125, 15.465], [7.492, 9.307, 24.075], [3.712, 2.316, 22.684], [10.131, 7.699, 20.773], [8.962, 5.811, 22.686], [6.238, 2.308, 22.488], [8.637, 0.558, 24.497], [3.33, 6.835, 15.891], [3.768, 5.873, 20.329], [2.244, 9.312, 24.079], [0.654, 5.884, 20.292], [3.388, 4.066, 24.498], [8.141, 6.977, 16.926], [3.85, 6.162, 18.391], [8.636, 4.056, 24.496], [4.826, 4.066, 22.972], [8.641, 7.56, 24.503], [7.489, 2.307, 24.073], [6.071, 2.534, 20.298], [9.27, 2.441, 15.257], [2.149, 4.584, 20.038], [2.241, 2.314, 24.074], [5.941, 9.121, 20.222], [0.945, 4.064, 24.448], [8.963, 9.307, 22.686], [1.032, 9.108, 20.452], [4.786, 4.102, 20.813], [10.081, 7.559, 22.978], [10.077, 4.059, 22.973], [0.992, 9.302, 22.495], [7.492, 5.808, 24.075], [10.377, 2.511, 18.846], [7.835, 1.993, 16.743], [3.393, 7.566, 24.505], [1.062, 2.45, 20.35], [5.204, 8.871, 18.404], [0.41, 0.543, 20.827], [5.434, 0.565, 20.707], [6.24, 9.306, 22.491], [6.2, 7.56, 24.449], [3.541, 4.973, 16.767], [10.278, 4.028, 20.886], [6.195, 4.062, 24.447], [2.241, 5.814, 24.078], [2.189, 7.272, 20.578], [0.988, 2.308, 22.49], [7.667, 8.454, 19.643], [4.89, 7.782, 16.855], [6.239, 5.809, 22.49], [6.755, 0.437, 16.114], [0.989, 5.808, 22.493], [2.824, 3.091, 17.32], [9.347, 5.708, 19.212], [3.387, 0.565, 24.497], [8.961, 2.307, 22.683], [4.82, 1.059, 14.752], [0.95, 7.559, 24.454], [0.946, 0.564, 24.448], [7.523, 3.765, 20.651], [9.046, 7.562, 18.595], [7.505, 2.04, 18.741], [10.077, 0.558, 22.973], [4.021, 4.058, 15.017], [3.587, 2.191, 18.252], [10.538, 8.85, 16.373], [4.912, 7.528, 20.858], [5.045, 5.956, 12.009], [9.309, 3.405, 14.109], [6.66, 10.294, 13.614], [8.183, 4.062, 17.28], [5.287, 9.101, 15.409], [6.265, 5.59, 12.899], [10.368, 10.038, 17.302], [5.945, 10.42, 14.896], [2.866, 8.909, 16.918], [3.688, 0.731, 17.528], [2.867, 1.91, 19.552], [1.288, 0.306, 17.338], [2.777, 7.166, 12.366], [1.467, 7.178, 16.436], [2.563, 9.762, 19.251], [5.111, 2.905, 14.195], [6.216, 4.067, 12.951], [6.326, 6.194, 14.268], [8.831, 4.788, 14.465], [4.998, 2.68, 18.427], [2.635, 10.119, 17.801], [1.525, 5.353, 16.599], [0.729, 7.178, 18.258], [0.229, 3.308, 13.369]]}, "notes_on_the_results": {"note": "This is one small cell. Its step scatters from cell to cell by 0.6 to 1.2 V, depending on the layer, so only the mean of many is a prediction. A state's shares are as the DFT code divides it among the atoms, and another division would give other shares. In 30 of the 114 cells in the mean, cutting 3 bonds or fewer would part the two films. The other 84 have a mean shift of −0.62 ± 0.10 V."}, "run_times": ["melt and quench of 2 cells with the learned potential PET-MAD, 64 runs (172 atoms): 2,128 to 6,033 s each on 4 vCPUs (AMD EPYC, Intel Xeon).", "r²SCAN relaxation, 127 runs (172 atoms): 105 to 955 s each on 16 vCPUs (AMD EPYC, Intel Xeon).", "HSE06 single point, 3 runs (172 atoms): 422 to 523 s each on 16 vCPUs (AMD EPYC, Intel Xeon)."]}